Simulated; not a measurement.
{"formula": "NaCa2InCl8", "space_group": "P2/m", "property": "effective masses", "method": {"name": "r²SCAN+rVV10 without spin–orbit coupling or phonons, as the bare bands' conductivity masses, averaged over each edge's carriers at 300 K", "program": "The DFT code and BoltzTraP2 26.3.1", "known_error": "We have no test on bands as narrow as its holes', whose masses depend strongly on the functional, and whose real carriers often hop as small polarons, while in our tests the electrons' masses of 12 semiconductors were 8% off HSE06's."}, "notes": ["A carrier's mass is the harmonic mean over directions.", "The distance to the next band is the least at one k-point, among the states within 0.1 eV of the edge.", "Coordinates of k are in the reciprocal axes of the conventional cell.", "The remaining notes are on the crystal's structure and ground state.", "The gap of a halide in r²SCAN+rVV10 is typically 25 to 35% too narrow, by our tests."], "caution": "Some of these results are doubtful; see the notes after them.", "structure": {"cell": {"a": 6.046, "b": 8.134, "c": 6.36, "beta": 90.18}, "sites": [["Na", "1a", 0, 0, 0], ["Ca", "2l", 0.5, 0.2464, 0.5], ["In", "1b", 0, 0.5, 0], ["Cl", "2m", 0.2644, 0, 0.3384], ["Cl", "2n", 0.2477, 0.5, 0.3335], ["Cl", "4o", 0.2325, 0.2745, 0.8479]], "relaxed_in": "r²SCAN+rVV10", "starting_structure": "a calculated one from the Alexandria database"}, "values": {"electron_mass_mₑ": 1.2, "electron_masses_by_direction_mₑ": {"at 19° from [101]": 0.84, "at 22° from [10−1]": 1.5, "along b": 1.7}, "electron_density_of_states_mass_mₑ": 1.5, "effective_density_of_conduction_states_at_300_K_per_cm3": 4.6e+19, "conduction_bottom_at": "zone-boundary point k = (0.5, 0, −0.5)", "distance_to_the_next_conduction_band_eV": 2.21, "hole_mass_mₑ": 6.9, "hole_masses_by_direction_mₑ": {"at 21° from [10−1]": 3.6, "at 19° from [101]": 10, "along b": 15}, "hole_density_of_states_mass_mₑ": 7.0, "effective_density_of_valence_states_at_300_K_per_cm3": 4.7e+20, "valence_top_at": "zone-boundary point k = (0.5, 0.5, 0)", "distance_to_the_next_valence_band_eV": 0.04}, "ground_state": {"method": "r²SCAN+rVV10", "program": "dft", "energy_above_hull_meV_per_atom": 26, "magnetic_order": "none"}, "notes_on_the_results": {"notes": ["HSE06 puts the conduction bottom at Γ, so the electrons' masses may differ from these."]}, "run_times": {"this_property": ["r²SCAN+rVV10 single point with band energies, 5 runs (12 atoms, 36 k-points): from 12 s (bands at 62 k-points) to 21 s (bands at 320 k-points) on 16 vCPUs (Intel Xeon), summing to 85 s.", "BoltzTraP2, band interpolation and Boltzmann transport (12 atoms, 7 bands, 539 irreducible k-points): 5 s on 4 vCPUs (AMD EPYC).", "Together these used 23 vCPU-minutes."]}}